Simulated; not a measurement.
{"title": "A matched pair for the selective deposition of HfO₂: Hf(NMe₂)₄, with SiMe₂(tBu)(NMe₂) as the inhibitor, on W(110) and on HfO₂", "precursor": "Hf(NMe₂)₄ [tetrakis(dimethylamido)hafnium]", "inhibitor": "SiMe₂(tBu)(NMe₂) [(tert-butyl)(dimethylamino)dimethylsilane]", "series": ["Selective deposition: Hf(NMe₂)₄ [tetrakis(dimethylamido)hafnium], after each inhibitor, on two surfaces. The first is bare W(110), and the second is amorphous HfO₂ with 6.7 OH per nm²"], "method": "Plane-wave PAW DFT, on periodic slabs. Learned potentials quenched any glass and proposed the poses and paths, and r²SCAN+rVV10 refined the lowest, so it gives the structures, bond lengths and charges. The other functionals' energies are single points on those structures, with hybrids only where the slab has a gap. A lower pose or path may exist, and only a few sorts of first reaction were searched. On a layer those were up to three sorts at what is left of the surface, and one attack on the inhibitor.", "known_errors": "Such calculations failed our test of whether they predict a measured selectivity. A kinetic rule, which we fixed beforehand, turned their energies into a call of growth on one surface, on the other, or with no selectivity. It was right for 22 of 50 published cases (44%), where always saying “no selectivity” is right for 25. Of the 25 selective cases it got 6 and had 3 backwards, and it called 9 of the other 25 selective. Where all the functionals agreed it was right for 19 of 38. On 24 further cases it got 11, as does that same guess. This tests the slabs, the energies and that rule together, and says nothing of any one energy's accuracy. The simpler comparisons of rates that are given here weren't tested themselves, and neither they nor the methods' agreement should be read as a forecast of whether or where a film grows. Each surface is one small, ideal patch, which is taken to stay as it is. A rate is that of the most reactive site that was found, however scarce, so a face with few such sites can seem as reactive as one with many. Steps, grain boundaries, dirt, later reactions, the precursor's decomposition in the gas and the growth of nuclei are left out, so a ratio of first steps' rates isn't a film's selectivity. This method's transition states missed our check against measurements: r²SCAN+rVV10 put 18 of 19, mostly of small molecules on silicon and metals, lower against the gas than experiments do, and was off by 0.38 eV on average (76% of their mean size, or 3.7 decades in a rate at 250 °C), and rev-vdW-DF2 by 0.30 eV (59%). A second check judged r²SCAN+rVV10's mean errors by pass marks that we fixed beforehand. Its measurements are mostly of small molecules, and its desorptions mostly of weakly bound ones, near 200 K. The 55 free-energy barriers to desorption from metals were 22% off, mostly too high, which passes, but is no better than guessing one value for all (rev-vdW-DF2 was 30% off, mostly too low, and misses). Without Au and Ag r²SCAN+rVV10's error is 32%, which would miss. The 31 on bare oxides and graphite were 18% off, which passes (rev-vdW-DF2 was 29% off, and misses). The 20 prefactors of desorption were 1.5 decades off, mostly too high, which only just passes, but is no better than guessing one value for all. The 16 free-energy barriers to a first reaction on metals were 26% off, mostly too low, which misses (rev-vdW-DF2 was 26% off, mostly too low, and misses). The 14 free-energy barriers to a layer's decomposition on metals were 51% off, mostly too high, which misses, and is no better than guessing one value for all (rev-vdW-DF2 was 50% off, and misses). The worst was four times too high, in a perfect layer that left its fragments no free site, and 3 more layers gave no value. The 10 chances that a precursor reacts at a collision were 4.2 decades off, too high in 8, which misses, and is no better than guessing one value for all (rev-vdW-DF2 was 4.0 decades off, too high in 8, and misses). About half of those references are our estimates from the dose that saturates a face, whereas the calculation is for its best site. The 12 chances that H₂ or CH₄ reacts at a collision with a metal were 1.6 decades off, too high in 12, which passes (rev-vdW-DF2 was 1.0 decades off, too high in 10, and passes). The 43 full layers' densities were 27% off, which misses. On metals the outcome was right for 42 of 43 molecules that react on heating, and 18 of 27 that leave whole, which misses. Another 5 of its slowest cases hadn't ended. No rate was checked for a precursor of Mo, Ru or Hf, on a native oxide, or for any precursor on a layer.", "definitions": "Energies are electronic ones, in eV, with no zero-point term. A binding energy, a top and a reaction energy count from the surface and the molecule apart, and are negative where they lie lower. A reaction's top is its highest saddle, or what stands in for one, and its products may lie higher still. Its barrier is that top above the whole molecule's bound state, as it's given. No barrier was searched between that state and the gas or a path's start, so the desorption barrier is taken as the binding's size. A reaction's values are those of the site where its path was followed, and its product may lie lower at another. A table of the fastest reaction's rates takes each method's own fastest at each temperature. But on a layer each reaction's way in from the gas was followed too, and gives the top where it's the harder step. A layer's loss counts from the intact layer, with any co-reactant apart. It's that of one of the better-held molecules, so a weaker one may go sooner, and the last ones later. A method that has no value for it is given r²SCAN+rVV10's in the fates. Those and the uptakes are a freshly dosed layer's, before any co-reactant. A star marks what is bound to the surface, and ·H a molecule or ligand that has taken up a hydrogen.", "rates": {"about": "Rates are by transition-state theory, from each named method's energies on r²SCAN+rVV10's structures, with a value for each temperature. The spread is the range of the methods' logarithms. rev-vdW-DF2 and optB88-vdW are close kin, so their agreement shows little. Gases are ideal, with their translation, rigid rotation, symmetry number and spin. Calculated vibrations are r²SCAN+rVV10's harmonic ones, of the whole molecule and of the surface's light atoms that it engages. A small imaginary one counts as real, and any under 50 cm⁻¹ is raised to that. Estimated vibrations come from a rule of ours, which turns a gas's rigid motions into soft vibrations and is fitted to calculated ones, so their prefactors are only typical ones. On 919 calculated states, most of them outside that fit, it misses the free energy's thermal part by 12% on average (about 13-fold in a rate at 280 °C), and by far more with bulky ligands, so it's shifted to match a like calculated state where there is one. For a bulky precursor that is bonded or reacting on an insulator's layer, that shift instead comes from fits of ours to how tightly its structure is held, made on about 4,000 calculated states. With each face left out in turn, they miss those states' thermal part by 5% on average (about threefold in a rate at 250 °C). They're less sure in the most crowded states, and at a top that is no saddle. On a conductor's layer the same fits are used, and are less sure, since they were made on insulators. They're corrected there by half of their mean miss on the clean face, for that precursor or else for others. Every site is taken to cover 0.2 nm², to match the calculated one, to ignore its neighbours and to trap each molecule that strikes it while it's empty. Desorption follows from that by detailed balance. “At once” marks a constant over kT/h, about 10¹³ s⁻¹, where this theory fails and no spread is given. A reaction's rate is how fast an unreacted site is converted for good, if that were its only reaction. A product can fall back until its by-product leaves, or until a further step uses it up, which is assumed to take a second. Only the time that a site spends unreacted is counted, so a rate can exceed that step's. An H atom that splits off an arriving molecule on a metal is assumed not to return. The rate includes the wait for a molecule, so it can't exceed the collisions, and methods that all reach that limit may still differ on the barrier. Tunnelling, other conformers and a weakly bound molecule's free gliding are left out, so the spread isn't the whole error. These are single steps on an ideal face, and not rates of growth.", "celsius": [150, 250, 350], "pressures_Pa": {"precursor": 10, "inhibitor": 100}}, "surfaces": {"W(110)": {"is": "bare W(110)", "work_function_eV": {"r²SCAN+rVV10": 4.99}}, "HfO₂": {"is": "amorphous HfO₂ with 6.7 OH per nm²", "note": "This is one patch of 1.2 nm² of one glass, whose sites differ from each other and from other patches'.", "slab's_band_edges_from_the_vacuum_eV": {"r²SCAN+rVV10": {"highest_filled": -5.69, "lowest_empty": -1.4}, "HSE06-D3(BJ)": {"highest_filled": -6.39, "lowest_empty": -1.07}}}}, "precursor_on_the_clean_surfaces": {"W(110)": {"cell": "1.13 nm², 64 atoms before the gas, 3×3 k-points and 510 eV", "whole_molecule": {"held_by": "3 bonds between its Hf and the face's W and 3 bonds between its N and the face's W", "shortest_distances_Å": {"its Hf to the face's W": 2.97, "its N to the face's W": 2.3}, "its_most_stretched_bond": "Hf–N, by 7%", "bader_charge_of_the_bound_molecule_e": -0.37, "binding_energy_eV": {"r²SCAN+rVV10": -4.02, "rev-vdW-DF2": -3.41, "optB88-vdW": -3.36, "spread": "0.66 eV (16%)"}, "vibrations": "calculated", "desorption": {"log10_rate_constant_per_second": {"r²SCAN+rVV10": [-23.7, -14.6, -8.5], "rev-vdW-DF2": [-16.6, -8.8, -3.6], "optB88-vdW": [-15.9, -8.3, -3.2], "spread": [7.8, 6.3, 5.3]}}}, "fastest_reaction_by_r²SCAN+rVV10_at_250_C": {"equation": "Hf(NMe₂)₄ → C₈H₂₃HfN₄* + H*, by C–H scission", "sort": "scission of one of its C–H bonds", "lengths_at_its_top_Å": {"C–H, parting": 1.48}, "bader_charge_of_the_gas's_atoms_at_its_end_e": -1.24, "barrier_eV": {"r²SCAN+rVV10": 0.4, "rev-vdW-DF2": 0.37, "optB88-vdW": 0.44, "spread": "0.07 eV (18%)"}, "reaction_energy_eV": {"r²SCAN+rVV10": -4.89, "rev-vdW-DF2": -4.13, "optB88-vdW": -3.96, "spread": "0.93 eV (19%)"}, "vibrations": "calculated"}, "log10_rate_of_the_fastest_reaction_per_site_per_second": {"r²SCAN+rVV10": [4.1, 4.1, 4.0], "rev-vdW-DF2": [4.1, 4.1, 4.0], "optB88-vdW": [4.1, 4.1, 4.0], "spread": [0.0, 0.0, 0.0]}, "other_reactions": [{"equation": "Hf(NMe₂)₄ → Hf(NMe₂)₃* + NMe₂*", "doubts": ["Some of these results are doubtful; see the notes after them."], "r²SCAN+rVV10": {"reaction_energy_eV": -4.24}, "notes_on_the_results": {"doubts": ["At 250 °C its product mostly falls back.", "One of its bonds parts where no saddle was located, so its saddle is that of another stage."]}}]}, "HfO₂": {"cell": "1.19 nm², 105 atoms before the gas, 1×1 k-points and 540 eV", "doubts": ["Some of these results are doubtful; see the notes after them."], "whole_molecule": {"held_by": "1 bond between its Hf and the face's O, 1 bond between its N and the face's Hf and 1 hydrogen bond between its N and the face's H", "shortest_distances_Å": {"its Hf to the face's O": 2.13, "its N to the face's Hf": 2.33, "its N to the face's H": 1.88}, "its_most_stretched_bond": "Hf–N, by 11%", "bader_charge_of_the_bound_molecule_e": 0.07, "binding_energy_eV": {"r²SCAN+rVV10": -2.19, "rev-vdW-DF2": -1.83, "optB88-vdW": -2.14, "HSE06-D3(BJ)": -2.18, "ωB97M-V": -2.24, "spread": "0.41 eV (19%)"}, "vibrations": "calculated", "desorption": {"log10_rate_constant_per_second": {"r²SCAN+rVV10": [-2.5, 2.2, 5.5], "rev-vdW-DF2": [5.7, 8.3], "optB88-vdW": [-1.9, 2.7, 5.9], "HSE06-D3(BJ)": [-2.4, 2.3, 5.5], "ωB97M-V": [-3.2, 5.0]}}}, "fastest_reaction_by_r²SCAN+rVV10_at_250_C": {"equation": "O–H* + Hf(NMe₂)₄ → O–Hf(NMe₂)₃* + HNMe₂", "doubts": ["Some of these results are doubtful; see the notes after them."], "sort": "exchange of its NMe₂ with the face's O–H", "lengths_at_its_top_Å": {"O–H, parting": 1.1, "H–N, forming": 1.5, "Hf–O, forming": 2.56}, "barrier_eV": {"r²SCAN+rVV10": 0.13, "rev-vdW-DF2": 0.16, "optB88-vdW": 0.12, "HSE06-D3(BJ)": 0.13, "ωB97M-V": 0.11, "spread": "0.05 eV (38%)"}, "desorption_barrier_of_the_by_product_eV": {"r²SCAN+rVV10": 1.08, "rev-vdW-DF2": 0.94, "optB88-vdW": 1.08, "HSE06-D3(BJ)": 0.92, "ωB97M-V": 1.17, "spread": "0.25 eV (23%)"}, "vibrations": "calculated and estimated", "notes_on_the_results": {"doubts": ["Another proposed path, which might be lower, came to nothing in DFT."]}}, "log10_rate_of_the_fastest_reaction_per_site_per_second": {"r²SCAN+rVV10": [4.1, 4.1, 4.0], "rev-vdW-DF2": [4.1, 4.1, 3.9], "optB88-vdW": [4.1, 4.1, 4.0], "HSE06-D3(BJ)": [4.1, 4.1, 4.0], "ωB97M-V": [4.1, 4.1, 4.0], "spread": [0.0, 0.0, 0.1]}, "other_reactions": [{"equation": "Hf(NMe₂)₄ → HfC₈H₂₄N₄(H)*, with what it took from the face in brackets", "no_result": "DFT followed it, but its top, its product or its rate was unsound, so its values are left out. As calculated it wasn't clearly faster than those that are given, though it might be."}, {"equation": "Hf(NMe₂)₄ → Hf(NMe₂)₃* + NMe₂*", "no_result": "DFT followed it, but its top, its product or its rate was unsound, so its values are left out. As calculated it wasn't clearly faster than those that are given, though it might be."}], "notes_on_the_results": {"doubts": ["The face has rearranged under the bound molecule, in that 1 of its Hf–O bonds parted. The binding includes that, and no barrier to it was searched for."]}}}, "inhibitor_on_the_clean_surfaces": {"W(110)": {"cell": "1.13 nm², 64 atoms before the gas, 3×3 k-points and 510 eV", "whole_molecule": {"held_by": "1 bond between its N and the face's W", "shortest_distances_Å": {"its N to the face's W": 2.48}, "its_most_stretched_bond": "Si–N, by 6%", "bader_charge_of_the_bound_molecule_e": -0.09, "binding_energy_eV": {"r²SCAN+rVV10": -1.25, "rev-vdW-DF2": -0.95, "optB88-vdW": -0.99, "spread": "0.30 eV (24%)"}, "vibrations": "calculated", "desorption": {"log10_prefactor_per_second_at_250_C": 20.0, "log10_rate_constant_per_second": {"r²SCAN+rVV10": [5.6, 8.3, 10.2], "rev-vdW-DF2": [9.1, 11.2, 12.6], "optB88-vdW": [8.7, 10.9, 12.3], "spread": [3.5, 2.4]}}}, "fastest_reaction_by_r²SCAN+rVV10_at_250_C": {"equation": "SiMe₂(tBu)(NMe₂) → C₈H₂₀NSi* + H*, by C–H scission", "doubts": ["Some of these results are doubtful; see the notes after them."], "sort": "scission of one of its C–H bonds", "lengths_at_its_top_Å": {"C–H, parting": 1.37}, "bader_charge_of_the_gas's_atoms_at_its_end_e": -1.08, "barrier_eV": {"r²SCAN+rVV10": 0.35, "rev-vdW-DF2": 0.36, "optB88-vdW": 0.44, "spread": "0.09 eV (26%)"}, "top_eV": {"r²SCAN+rVV10": -0.9, "rev-vdW-DF2": -0.59, "optB88-vdW": -0.55, "spread": "0.35 eV (39%)"}, "reaction_energy_eV": {"r²SCAN+rVV10": -2.43, "rev-vdW-DF2": -1.98, "optB88-vdW": -1.9, "spread": "0.53 eV (22%)"}, "vibrations": "calculated", "log10_prefactor_per_second_at_250_C": 12.5, "notes_on_the_results": {"doubts": ["Its reaction energy is that of a lower form of the product, to which no way was calculated."]}}, "log10_rate_of_the_fastest_reaction_per_site_per_second": {"r²SCAN+rVV10": [5.3, 5.3, 5.0], "rev-vdW-DF2": [5.1, 4.0, 3.0], "optB88-vdW": [4.9, 3.6, 2.7], "spread": [0.4, 2.3]}, "other_reactions": [{"equation": "SiMe₂(tBu)(NMe₂) → SiMe₂(tBu)* + NMe₂*", "no_result": "DFT followed it, but its top, its product or its rate was unsound, so its values are left out. As calculated it wasn't clearly faster than those that are given, though it might be."}]}, "HfO₂": {"cell": "1.19 nm², 105 atoms before the gas, 1×1 k-points and 540 eV", "whole_molecule": {"held_by": "1 hydrogen bond between its N and the face's H", "shortest_distances_Å": {"its N to the face's H": 1.84}, "bader_charge_of_the_bound_molecule_e": 0.05, "binding_energy_eV": {"r²SCAN+rVV10": -1.19, "rev-vdW-DF2": -0.97, "optB88-vdW": -1.27, "HSE06-D3(BJ)": -1.33, "ωB97M-V": -1.23, "spread": "0.36 eV (30%)"}, "vibrations": "calculated", "desorption": {"log10_prefactor_per_second_at_250_C": 19.3, "log10_rate_constant_per_second": {"r²SCAN+rVV10": [6.5, 8.9, 10.6], "rev-vdW-DF2": [9.0, 11.0, 12.3], "optB88-vdW": [5.5, 8.2, 10.0], "HSE06-D3(BJ)": [4.8, 7.6, 9.5], "ωB97M-V": [6.0, 8.6, 10.3], "spread": [4.2, 3.4, 2.8]}}}, "fastest_reaction_by_r²SCAN+rVV10_at_250_C": {"equation": "O–H* + SiMe₂(tBu)(NMe₂) → O–SiMe₂(tBu)* + HNMe₂", "sort": "exchange of its NMe₂ with the face's O–H", "lengths_at_its_top_Å": {"O–H, parting": 1.9, "H–N, forming": 1.02, "Si–O, forming": 2.26}, "barrier_eV": {"r²SCAN+rVV10": 1.3, "rev-vdW-DF2": 1.24, "optB88-vdW": 1.27, "HSE06-D3(BJ)": 1.46, "ωB97M-V": 1.3, "spread": "0.22 eV (17%)"}, "top_eV": {"r²SCAN+rVV10": 0.11, "rev-vdW-DF2": 0.27, "optB88-vdW": 0.01, "HSE06-D3(BJ)": 0.13, "ωB97M-V": 0.07, "spread": "0.26 eV (236%)"}, "reaction_energy_with_the_by_product_in_the_gas_eV": {"r²SCAN+rVV10": -1.01, "rev-vdW-DF2": -0.83, "optB88-vdW": -1.03, "HSE06-D3(BJ)": -1.13, "ωB97M-V": -1.04, "spread": "0.30 eV (30%)"}, "desorption_barrier_of_the_by_product_eV": {"r²SCAN+rVV10": 0.38, "rev-vdW-DF2": 0.33, "optB88-vdW": 0.47, "HSE06-D3(BJ)": 0.4, "ωB97M-V": 0.41, "spread": "0.14 eV (37%)"}, "vibrations": "calculated", "log10_prefactor_per_second_at_250_C": 11.0}, "log10_rate_of_the_fastest_reaction_per_site_per_second": {"r²SCAN+rVV10": [-6.6, -5.9, -5.5], "rev-vdW-DF2": [-8.5, -7.5, -6.7], "optB88-vdW": [-5.6, -5.0, -4.7], "HSE06-D3(BJ)": [-7.4, -6.1, -5.7], "ωB97M-V": [-6.2, -5.6, -5.2], "spread": [2.5, 2.0]}, "other_reactions": [{"equation": "SiMe₂(tBu)(NMe₂) → SiMe₂(tBu)* + NMe₂*, with further changes of bonds", "doubts": ["Its top is the highest structure on the lowest way through all that DFT's search calculated, and may be no true saddle."], "r²SCAN+rVV10": {"reaction_energy_eV": -2.36}, "notes_on_the_results": {"doubts": ["Bonds other than its own changed too, and the energies include that."]}}]}}, "inhibitor_layers": {"W(110)": {"form": "a layer of SiC₈H₂₀N from SiMe₂(tBu)(NMe₂), held by C–W and N–W bonds (SiMe₂(tBu)(NMe₂) → SiC₈H₂₀N* + ½ H₂)", "doubts": ["Some of these results are doubtful; see the notes after them."], "molecules_in_the_cell": 3, "molecules_per_nm2": 2.0, "height_Å": 6.9, "bonds_to_the_face": {"C–W": {"for_each_molecule": 2.3, "mean_Å": 2.38}, "N–W": {"for_each_molecule": 0.7, "mean_Å": 2.4}}, "share_of_the_face_hidden_from_above": 0.94, "widest_opening_from_above_Å": 1.2, "widest_opening_with_one_missing_Å": 6.4, "energy_of_adding_the_first_eV": {"r²SCAN+rVV10": -1.59, "rev-vdW-DF2": -1.33, "optB88-vdW": -1.3, "spread": "0.29 eV (18%)"}, "loss_by_heat": {"equation": "C₈H₂₀NSi* → CH₂* + C₇H₁₈NSi*", "doubts": ["Only the scission of one of each molecule's Si–C bonds was searched. Its other bonds may part far sooner.", "Some of these results are doubtful; see the notes after them."], "top_eV": {"r²SCAN+rVV10": 0.39, "optB88-vdW": 0.61}, "reaction_energy_eV": {"r²SCAN+rVV10": -0.14, "rev-vdW-DF2": 0.06, "optB88-vdW": 0.27, "spread": "0.41 eV (293%)"}, "vibrations": "calculated and estimated", "log10_rate_of_crossing_its_top_per_molecule_per_second": {"r²SCAN+rVV10": [8.9, 9.7, 10.2], "rev-vdW-DF2": [8.1, 9.1, 9.7], "optB88-vdW": [6.2, 7.5, 8.4], "spread": [2.7, 2.2, 1.8]}, "notes_on_the_results": {"doubts": ["By r²SCAN+rVV10 at 250 °C its product mostly falls back, so its rate of crossing is an upper limit on its decomposing by this path.", "In C₈H₂₀NSi* → CH₂* + C₇H₁₈NSi* nothing was followed to the gas. Its products lie where the path ended, which may be far above their lowest places. So the molecule may decompose nearly as fast as it crosses that top."]}}, "notes_on_the_results": {"doubts": ["The program warned of the cell with 2 molecules (density in vacuum).", "The program warned of the cell with 3 molecules (density in vacuum).", "The program warned of the cell with 4 molecules (density in vacuum).", "The program warned of the layer with a hole (density in vacuum)."]}}, "HfO₂": {"form": "a layer of SiC₆H₁₅ from SiMe₂(tBu)(NMe₂), held by Si–O bonds, in place of some of the face's H (SiMe₂(tBu)(NMe₂) + H* → SiC₆H₁₅* + C₂H₇N)", "molecules_in_the_cell": 2, "height_Å": 4.2, "bonds_to_the_face": {"Si–O": {"for_each_molecule": 1.0, "mean_Å": 1.65}}, "share_of_the_face_hidden_from_above": 0.67, "widest_opening_from_above_Å": 3.1, "widest_opening_with_one_missing_Å": 8.2, "face's_protons_left_in_the_cell": {"O–H": 6}, "energy_of_adding_the_first_eV": {"r²SCAN+rVV10": -1.1, "rev-vdW-DF2": -0.94, "optB88-vdW": -1.08, "HSE06-D3(BJ)": -1.16, "ωB97M-V": -1.1, "spread": "0.22 eV (20%)"}, "notes_on_the_results": {"doubts": ["By r²SCAN+rVV10 this form wouldn't be taken up in 100 s at 100 Pa and then stay for a second, between 100 and 300 °C, so the layer may not form."]}}}, "precursor_on_a_full_layer": {"W(110)": {"note": "These take the layer as given, though r²SCAN+rVV10 doesn't show it to stay at 150 or 250 or 350 °C.", "cell": "1.48 nm², with 174 atoms in the slab and its layer, 2×2 k-points and a cutoff of 510 eV", "whole_molecule": {"held_by": "no bond or hydrogen bond, going by distances", "shortest_distances_Å": {"its Hf to an inhibitor's C": 3.78}, "height_of_its_Hf_above_the_undisturbed_layer's_highest_heavy_atom_Å": 2.2, "bader_charge_of_the_bound_molecule_e": 0.01, "binding_energy_eV": {"r²SCAN+rVV10": -0.75, "rev-vdW-DF2": -0.63, "optB88-vdW": -0.95, "spread": "0.32 eV (43%)"}, "vibrations": "estimated", "desorption": {"log10_prefactor_per_second_at_250_C": 19.1, "log10_rate_constant_per_second": {"r²SCAN+rVV10": [11.5, 13.0, "at once"], "rev-vdW-DF2": ["at once", "at once", "at once"], "optB88-vdW": [9.1, 11.0, 12.3]}}}, "fastest_reaction_by_r²SCAN+rVV10_at_250_C": {"equation": "Hf(NMe₂)₄ → C₈H₂₃HfN₄* + H*, by C–H scission", "doubts": ["Some of these results are doubtful; see the notes after them."], "sort": "scission of one of its C–H bonds", "lengths_at_its_top_Å": {"C–H, parting": 1.75}, "barrier_eV": {"r²SCAN+rVV10": 2.41, "rev-vdW-DF2": 2.57, "optB88-vdW": 2.65, "spread": "0.24 eV (10%)"}, "top_eV": {"r²SCAN+rVV10": 1.66, "rev-vdW-DF2": 1.94}, "reaction_energy_eV": {"r²SCAN+rVV10": 1.09, "rev-vdW-DF2": 1.47, "optB88-vdW": 1.2, "spread": "0.38 eV (35%)"}, "vibrations": "estimated", "log10_prefactor_per_second_at_250_C": 9.9, "notes_on_the_results": {"doubts": ["By r²SCAN+rVV10 at 250 °C its H could return within a second, so its rate holds only if that H is carried off.", "Its product has a HfC₈H₂₃N₄ with no bond to the face or the layer. Whether that would stay wasn't calculated.", "The search moved inhibitors by up to 1.9 Å across the face, and the energies include that. No barrier to those moves was calculated, so the layer may block more than this shows."]}}, "log10_rate_of_the_fastest_reaction_per_site_per_second": {"r²SCAN+rVV10": [-23.7, -20.2, -17.8], "rev-vdW-DF2": [-27.1, -22.9, -20.1], "optB88-vdW": [-24.1, -20.6, -18.1], "spread": [3.4, 2.7, 2.3]}, "other_reactions": [{"equation": "Hf(NMe₂)₄ → Hf(NMe₂)₃* + NMe₂*", "doubts": ["Its way in between the inhibitors wasn't followed all the way from the gas, and may have a higher point.", "Some of these results are doubtful; see the notes after them."], "r²SCAN+rVV10": {"top_eV": 2.44, "reaction_energy_eV": 1.49}, "notes_on_the_results": {"doubts": ["At 250 °C its product mostly falls back.", "The search moved inhibitors by up to 2.2 Å across the face, and the energies include that. No barrier to those moves was calculated, so the layer may block more than this shows."]}}]}, "HfO₂": "It wasn't calculated, since this layer isn't shown to stay at any of these temperatures, by any of the methods."}, "precursor_on_a_layer_with_one_molecule_missing": {"W(110)": {"note": "These take the layer as given, though r²SCAN+rVV10 doesn't show it to stay at 150 or 250 or 350 °C.", "cell": "1.48 nm², with 144 atoms in the slab and its layer, 2×2 k-points and a cutoff of 510 eV", "not_searched": ["No further reaction was searched, since in the learned potential the precursor reacts freely with the face itself."], "whole_molecule": {"held_by": "bonding of its N to the face's W, bonding of its C to the face's W and bonding of its Hf to the face's W", "shortest_distances_Å": {"its Hf to the face's W": 3.5, "its C to the face's W": 2.67, "its N to the face's W": 2.28}, "height_of_its_Hf_above_the_undisturbed_layer's_highest_heavy_atom_Å": -2.4, "bader_charge_of_the_bound_molecule_e": -0.18, "binding_energy_eV": {"r²SCAN+rVV10": -1.17, "rev-vdW-DF2": -0.71, "optB88-vdW": -0.98, "spread": "0.46 eV (39%)"}, "vibrations": "estimated", "desorption": {"log10_prefactor_per_second_at_250_C": 23.7, "log10_rate_constant_per_second": {"r²SCAN+rVV10": [9.8, 12.5, "at once"], "rev-vdW-DF2": ["at once", "at once", "at once"], "optB88-vdW": [12.1, "at once", "at once"]}}}, "fastest_reaction_by_r²SCAN+rVV10_at_250_C": {"equation": "Hf(NMe₂)₄ → C₈H₂₃HfN₄* + H*, by C–H scission", "doubts": ["Some of these results are doubtful; see the notes after them."], "sort": "scission of one of its C–H bonds", "lengths_at_its_top_Å": {"C–H, parting": 1.38}, "barrier_eV": {"rev-vdW-DF2": 0.35, "optB88-vdW": 0.38}, "top_eV": {"rev-vdW-DF2": -0.36, "optB88-vdW": -0.6}, "reaction_energy_eV": {"r²SCAN+rVV10": -2.77, "rev-vdW-DF2": -2.04, "optB88-vdW": -2.09, "spread": "0.73 eV (26%)"}, "vibrations": "estimated", "log10_prefactor_per_second_at_250_C": 15.2, "notes_on_the_results": {"doubts": ["Its saddle wasn't followed down to the reactants and the products."]}}, "log10_rate_of_the_fastest_reaction_per_site_per_second": {"r²SCAN+rVV10": [4.0], "rev-vdW-DF2": [0.4, -0.6, -1.2], "optB88-vdW": [3.2, 0.7]}}, "HfO₂": "It wasn't calculated, since this layer isn't shown to stay at any of these temperatures, by any of the methods."}, "comparison": {"about": "These are calculated steps on ideal slabs, and no forecast of whether or where a film grows, even where the methods agree. A rule that we built on such steps called 22 of 50 published cases of selective deposition rightly (44%), where always saying “no selectivity” gets 25. What follows comes from the same states as the rates above. The precursor's uptake is how often an empty site gains it for at least a second. Where the bound molecule stays that long, every collision is assumed to count, less any that a calculated saddle before that state turns back. Otherwise it's the collisions times the chance of its likeliest reaction that leaves its central atom there. It has a range where a product can fall back or carry that atom off, or where the whole molecule, if it ignored its neighbours, would fill most sites but leaves within a second, as the further step that uses that state up takes a second or no time. Where r²SCAN+rVV10 has a by-product leave within that second, its calculated exit is the further step, and gives no range. By our own criterion the inhibitor stays where a lone molecule takes the layer's form within 100 s at 100 Pa, and then can't return to the gas within a second. A form that loses an H to a metal, or an acidic one to a bare metallic nitride's N or a metal's adsorbed O (whose hop to the metal is assumed), stays instead unless it's over 0.2 eV uphill in free energy, with that H adsorbed or gone as H₂ at 0.1 Pa, and always where we lack the H's energy. The layer is then taken to be complete, unless heat removes one of its molecules, or takes one over the top of a scission on a metal (other than a β hydrogen's), within a second, which may only thin it, and the precursor then has no rate. Nor has it where a form that wouldn't last crosses such a top, or loses one of two fragments other than H, sooner than it returns to the gas. Otherwise, where no form stays the surface is taken to be clean, though a few molecules may still break there, and where only another form does, whose layer wasn't calculated, the precursor has no rate. A layer is full by our own cut-off on what a further molecule gains, and a missing molecule's site is as it was before the inhibitor came. Further bonds, cross-links and reactions of a molecule's leftover ligands are left out, and only a few sorts of loss were searched. A form that has given off a by-product is assumed not to return, though on a hydroxylated oxide it might, by taking a neighbouring OH's proton.", "the_inhibitor's_fate": {"W(110)": {"note": "These leave out a possible way of decomposing, which wasn't searched.", "r²SCAN+rVV10": ["thins or decomposes", "thins or decomposes", "thins or decomposes"], "rev-vdW-DF2": ["thins or decomposes", "thins or decomposes", "thins or decomposes"], "optB88-vdW": ["thins or decomposes", "thins or decomposes", "thins or decomposes"]}, "HfO₂": {"r²SCAN+rVV10": ["reacts too slowly to stay", "reacts too slowly to stay", "reacts too slowly to stay"], "rev-vdW-DF2": ["reacts too slowly to stay", "reacts too slowly to stay", "reacts too slowly to stay"], "optB88-vdW": ["reacts too slowly to stay", "reacts too slowly to stay", "reacts too slowly to stay"], "HSE06-D3(BJ)": ["reacts too slowly to stay", "reacts too slowly to stay", "reacts too slowly to stay"], "ωB97M-V": ["reacts too slowly to stay", "reacts too slowly to stay", "reacts too slowly to stay"]}}, "log10_of_the_precursor's_uptake_on_W(110)_over_that_on_HfO₂": {"without the inhibitor": {"r²SCAN+rVV10": [0.0, 0.0, 0.0], "rev-vdW-DF2": [0.0, 0.0, 0.2], "optB88-vdW": [0.0, 0.0, 0.0], "spread": [0.0, 0.0, 0.2]}}, "at_250_C": {"the inhibitor": "By r²SCAN+rVV10, on W(110) the inhibitor thins or decomposes, and on HfO₂ it reacts too slowly to stay. On W(110) heat breaks up a better-held molecule of the layer in very roughly 10^-10 s (C₈H₂₀NSi* → CH₂* + C₇H₁₈NSi*, -0.1 eV), though its fragments may rejoin. What that leaves can differ from the calculated gap.", "without the inhibitor": "By r²SCAN+rVV10, on W(110) the precursor binds by 4.0 eV and stays, and is assumed to be taken up at every collision, which is an upper limit, as any barrier on its way in is left out. On HfO₂ the precursor is taken up by reacting (O–H* + Hf(NMe₂)₄ → O–Hf(NMe₂)₃* + HNMe₂), at about 10^4 s⁻¹. Its calculated uptake is within tenfold on the two by all 3 methods. It's over 1 s⁻¹ on both by all 3 methods."}}, "run_times": {"about": "Measured hours of all the calculations that this pair draws on, most of which other records share. A card is a GPU.", "programs": ["dft", "dft", "PET-MAD-S 1.6.0", "dft-python", "simple-dftd3 1.7"], "r²SCAN+rVV10": {"core_hours": 1907.23}, "rev-vdW-DF2": {"core_hours": 156.62}, "optB88-vdW": {"core_hours": 147.88}, "HSE06-D3(BJ)": {"core_hours": 70.23, "card_hours": 0.07}, "ωB97M-V": {"core_hours": 155.1, "card_hours": 0.15}, "searches, and other runs": {"core_hours": 388.52, "card_hours": 0.27}}}